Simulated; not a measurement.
{"formula": "Sc2IO6", "space_group": "P4_2/mnm", "property": "optical response and colour of a metal", "method": {"name": "r²SCAN", "program": "dft", "known_error": "In our tests on 21 metals, its reflectance near 633 nm missed the measured one by 4 percentage points in the median, but by 19 to 28 in copper, TiN and AuAl₂, and in an earlier test by 38 in VN."}, "notes": ["The spectrum is that of independent particles, without local fields or spin–orbit coupling. The free electrons' damping isn't calculated, but taken as 0.1 eV. The transitions between bands are smeared by 0.1 eV, and their lifetimes, which would smooth peaks and dips, are left out.", "A reflectance is a flat surface's at normal incidence, and the colour is that of its mirror reflection in daylight. They and ε are means over polarisations. The film is free-standing and has that mean ε, and the sunlight is AM1.5G. The sphere is far smaller than the wavelength, and a value for a range is a mean over photon energy.", "The lowest plasmon is taken as the first energy at which ε₁ rises through zero with an ε₂ under 2, or under 5 if that zero is sharp. The strongest peak of energy loss can lie far higher."], "values": {"unscreened_plasma_energy_of_free_electrons_eV": 1.83, "least_unscreened_plasma_energy_over_polarisations_eV": 1.29, "polarisation_of_plasmon_and_onset": "across c", "lowest_plasmon_eV": 0.97, "interband_onset_eV": null, "width_of_clear_window_above_plasmon_eV": 1.65, "reflectance_percent": {"450 nm": 22, "550 nm": 17, "633 nm": 15, "650 nm": 14}, "permittivity_at_633_nm": {"ε1": 5.1, "ε2": 0.06}, "interband_ε2": {"0.5 eV": 1.2, "0.75 eV": 0.0, "1 eV": 0.0, "1.25 eV": 0.0, "1.5 eV": 0.0, "2 eV": 0.02, "3 eV": 3.3, "5 eV": 1.4}, "colour_CIELAB": {"L*": 49, "a*": -1, "b*": -9, "C*": 9}, "sunlight_absorbed_by_an_opaque_piece_percent": 80, "daylight_through_a_10_nm_film_percent": 90, "width_of_hyperbolic_range_eV": 0.24, "absorption_of_a_small_sphere_in_water_um2_per_um3": {"400 to 700 nm": 3.0, "700 to 1350 nm": 0.86}, "mean_interband_ε2_from_800_to_2500_nm": 0.05}, "structure": {"cell": {"a": 4.782, "c": 9.585}, "sites": [["Sc", "4e", 0, 0, 0.3336], ["I", "2a", 0, 0, 0], ["O", "4f", 0.2947, 0.2947, 0], ["O", "8j", 0.3096, 0.3096, 0.3417]], "relaxed_in": "r²SCAN", "starting_structure": "a calculated one from the Alexandria database"}, "ground_state": {"method": "r²SCAN", "program": "dft", "energy_above_hull_meV_per_atom": 71, "magnetic_order": "none"}, "notes_on_the_results": {"notes": ["The free electrons' plasma energy is 1.83 eV (2.1 across c and 1.3 along c). The plasmon is given for light polarised across c, where the crystal conducts best. With the transitions between bands, the lowest plasmon lies at 0.97 eV, where that polarisation's ε₁ rises through zero and ε₂, with the free electrons' part, is 0.45. By axis, the lowest plasmons are: 0.97 eV across c and 0.64 eV along c.", "Up to 8 eV, the mean ε₂ of the transitions between bands has a local peak of 5.1 at 3.2 eV. For light polarised across c, the ε₂ of the transitions between bands is already over 1 at 0.3 eV, the lowest energy that is looked at, so no onset is given. But it falls under 1 higher up. Counting only energies below 5 eV, it stays there longest from 0.52 eV, and that stretch ends at 2.63 eV. It stays under 1 from the plasmon up to 2.63 eV, which is a clear window of 1.65 eV.", "At 633 nm, depending on the polarisation, it reflects 13% across c and 19% along c, a contrast of 6 points.", "Between 0.5 and 5 eV, a small sphere of it in water absorbs with its most prominent peak at 0.76 eV, where its cross-section for each volume is 56 μm² per μm³ and ε is −3.4 + 0.94i for the polarisation that absorbs most. The sphere's plasmon needs ε₁ near −3.5 and a small ε₂.", "From 0.68 eV to 0.92 eV the crystal is hyperbolic: ε₁ is negative for one polarisation and positive for another, and in both larger in size than ε₂. The loss matters least at 0.74 eV, where ε is −3.8 + 1.0i across c and 1.6 + 0.40i along c. Its lower end is set by the positive ε₁, and just beyond it ε is 0.50 + 0.54i along c. Its upper end is set by the negative ε₁, and just beyond it ε is −0.51 + 0.52i across c."]}, "run_times": {"this_property": ["r²SCAN single point with independent-particle optics (18 atoms, 294 k-points, 147-point k-mesh for the optics, 167 bands, k·p interpolation between the k-points): 2.0 min on 4 vCPUs (Intel Xeon)."]}}